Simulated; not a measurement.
{"material": "Cu(111) on VN(110) (rock salt structure)", "family": "metal films on conducting carbides and nitrides", "design": {"metal": "Cu(111)", "substrate": "VN(110)"}, "interface": "Cu(111) on VN(110) (rock salt structure)", "metal_structure": "fcc", "model": "A clean film on a clean face, at 0 K. It is strained to a common cell with at least six of its atoms to a layer, and never to a smaller one or a multiple of that, even where the two lattices match, so it usually meets the face at many different sites. The work of adhesion is the work to part them, or twice the metal's surface energy if that is less. The contact angle follows from it by the Young–Dupré equation.", "method": "r²SCAN+rVV10 with PAW at 450 eV, in the DFT code. The learned potential PET-MAD searched for the face's reconstruction and the film's placing, and DFT relaxed the lowest that it found, with the ceramic's lower half held and the film's outer layers rigid. There is no dipole correction. Each material's crystal and surface energy, and an insulator's band edges, were calculated once beforehand, and aren't among this design's timed runs.", "check_against_measurements": {"summary": "The work of adhesion was compared with published wetting, mostly read at second hand (Samsonov 1980, Xiao 1996, Nicholas 1998, Frage 2002, and others). Nearly all is of liquid drops, whose works were divided by 0.78, the median ratio of the liquids' measured tensions to the calculated surface energies. Only six pairs on these crystals were scored, too few for a verdict. Changes between Ag, Cu, Co and Ni on TiN were 0.89 J/m² off, against 1.68 for predicting none. The one change of substrate was 2.7 J/m² off, against a single doubtful angle for Co on ZrN, so the least change is supported only for a change of metal. On TiN and TiC, Ag, Cu, Co and Sn came out 0.5 to 1.2 J/m² too high. Pairs that reacted in the laboratory or were disputed were left out, though some are allowed here, such as Co on TiC. The angle was not scored, and the height is unchecked. Those six are all on the rock salt structure. Two that were found later, Cu on Mo₂C and Ag on Ti₂SnC, were missed by 0.1 and 0.2 J/m². The second was calculated to wet fully, so its value is just twice silver's surface energy. The other structures are unchecked, as are films of Sb, Bi and compounds.", "properties": {"work of adhesion": {"bar": "missed, with an error in a change of 1.30 J/m² where at most 0.45 was allowed, on 4 independent changes where 8 were needed", "least_change_taken_as_resolved": "1.5 J/m²"}}}, "caution": "Some of these results are doubtful; see the notes after them.", "work_of_adhesion_J_per_m2": 2.67, "work_to_part_J_per_m2": 2.67, "work_to_part_before_sides_relax_J_per_m2": 2.99, "work_to_part_by_PET_MAD_J_per_m2": 2.11, "given_back_as_sides_relax_J_per_m2": {"film": 0.16, "ceramic": 0.16}, "contact_angle_degrees": 64, "metal_surface_energy_J_per_m2": 1.85, "ceramic_surface_energy_mean_of_both_faces_J_per_m2": 2.5, "first_layer_above_highest_ceramic_atom_angstrom": 2.02, "first_layer_to_nearest_ceramic_atom": {"Cu–V": {"least_angstrom": 2.51, "mean_angstrom": 2.69, "film_atoms": 12, "film_atoms_near_the_least": 11, "near_means_within_angstrom": 0.35}, "Cu–N": {"least_angstrom": 2.0, "mean_angstrom": 2.52, "film_atoms": 12, "film_atoms_near_the_least": 4, "near_means_within_angstrom": 0.35}}, "in_the_top_angstrom_of_a_cell_of_the_bare_face": "1 N and 1 V", "area_angstrom2": 59.2, "film_principal_strains": [-0.0422, -0.0615], "angle_as_laid_between_film_shortest_in_plane_bond_and_face_shortest_repeat_degrees": 25.2, "k_mesh": [4, 3, 1], "structure_relaxed_by_PET_MAD": {"cell_angstrom": [[-5.788, 4.093, 0.0], [-2.894, -8.185, 0.0], [0.0, 0.0, 26.765]], "elements": ["V", "V", "V", "V", "V", "N", "N", "N", "N", "N", "V", "V", "V", "V", "V", "N", "N", "N", "N", "N", "V", "V", "V", "V", "V", "N", "N", "N", "N", "N", "V", "V", "V", "V", "V", "N", "N", "N", "N", "N", "V", "V", "V", "V", "V", "N", "N", "N", "N", "N", "V", "V", "V", "V", "V", "N", "N", "N", "N", "N", "Cu", "Cu", "Cu", "Cu", "Cu", "Cu", "Cu", "Cu", "Cu", "Cu", "Cu", "Cu", "Cu", "Cu", "Cu", "Cu", "Cu", "Cu", "Cu", "Cu", "Cu", "Cu", "Cu", "Cu", "Cu", "Cu", "Cu", "Cu", "Cu", "Cu", "Cu", "Cu", "Cu", "Cu", "Cu", "Cu", "Cu", "Cu", "Cu", "Cu", "Cu", "Cu", "Cu", "Cu", "Cu", "Cu", "Cu", "Cu"], "positions_angstrom": [[-4.337, -2.046, 5.753], [-4.337, 2.047, 5.753], [-1.443, -2.046, 5.753], [-4.337, -6.138, 5.753], [-7.231, -2.046, 5.753], [-4.336, -4.092, 5.5], [-4.336, 0.001, 5.5], [-7.23, 0.001, 5.5], [-1.442, 0.001, 5.5], [-7.23, -4.092, 5.5], [-5.78, -4.096, 6.801], [-5.78, -0.004, 6.801], [-2.886, -4.096, 6.801], [-2.886, -0.004, 6.801], [-8.674, -4.096, 6.801], [-5.785, -2.05, 6.971], [-5.785, 2.043, 6.971], [-2.891, -2.05, 6.971], [-2.891, 2.043, 6.971], [-2.891, -6.142, 6.971], [-4.341, -2.046, 8.432], [-4.341, 2.046, 8.432], [-1.447, -2.046, 8.432], [-4.341, -6.139, 8.432], [-7.235, -2.046, 8.432], [-4.341, -4.093, 8.432], [-4.341, -0.0, 8.432], [-1.447, -4.093, 8.432], [-1.447, -0.0, 8.432], [-7.235, -4.093, 8.432], [-5.793, -3.922, 9.804], [-5.796, 0.164, 9.827], [-2.889, -3.91, 9.807], [-2.89, 0.164, 9.81], [-0.015, 0.17, 9.825], [-5.788, -1.937, 9.9], [-5.785, 2.158, 9.894], [-2.895, -1.935, 9.9], [-2.896, 2.156, 9.887], [-2.888, -6.02, 9.882], [-4.34, -1.957, 11.495], [-4.383, 2.12, 11.486], [-1.413, -1.982, 11.486], [-4.32, -6.089, 11.418], [-7.26, -1.956, 11.471], [-4.343, -4.005, 11.293], [-4.347, 0.089, 11.315], [-1.443, -4.004, 11.32], [-1.448, 0.068, 11.304], [-7.238, -4.001, 11.306], [-5.78, -3.932, 12.591], [-5.784, 0.099, 12.643], [-2.907, -3.977, 12.591], [-2.89, 0.127, 12.594], [-0.006, 0.151, 12.6], [-5.806, -1.944, 12.805], [-5.773, 2.186, 12.828], [-2.886, -1.948, 12.81], [-2.905, 2.152, 12.748], [-2.895, -6.027, 12.818], [-8.284, -3.093, 15.032], [-10.218, -1.738, 14.286], [-10.423, -4.093, 15.003], [-10.746, -6.533, 14.688], [-8.036, -0.712, 15.016], [-12.165, -0.388, 15.044], [-12.369, -2.774, 14.938], [-12.623, -5.114, 14.896], [-10.002, 0.57, 14.982], [-8.537, -5.512, 14.793], [-14.581, -3.774, 15.152], [-11.873, 2.013, 14.787], [-7.461, -2.006, 17.08], [-9.415, -0.664, 17.072], [-9.648, -3.028, 17.104], [-9.888, -5.444, 16.987], [-10.144, -7.8, 17.141], [-11.333, 0.726, 17.09], [-11.562, -1.674, 17.053], [-11.814, -4.063, 17.089], [-12.053, -6.446, 17.006], [-13.52, -0.316, 17.088], [-13.728, -2.671, 17.111], [-13.978, -5.097, 17.094], [-6.685, -0.888, 19.21], [-8.614, 0.476, 19.21], [-8.855, -1.911, 19.21], [-9.097, -4.298, 19.21], [-9.338, -6.686, 19.21], [-10.544, 1.841, 19.21], [-10.785, -0.547, 19.21], [-11.026, -2.934, 19.21], [-11.267, -5.322, 19.21], [-12.714, 0.817, 19.21], [-12.955, -1.57, 19.21], [-13.196, -3.957, 19.21], [-8.293, -3.162, 21.265], [-10.222, -1.797, 21.265], [-10.463, -4.185, 21.265], [-10.704, -6.572, 21.265], [-8.052, -0.774, 21.265], [-12.151, -0.433, 21.265], [-12.392, -2.821, 21.265], [-12.634, -5.208, 21.265], [-9.981, 0.59, 21.265], [-8.534, -5.549, 21.265], [-14.563, -3.844, 21.265], [-11.91, 1.954, 21.265]]}, "structure_relaxed_by_DFT": {"cell_angstrom": [[-5.788, 4.093, 0.0], [-2.894, -8.185, 0.0], [0.0, 0.0, 26.765]], "elements": ["V", "V", "V", "V", "V", "N", "N", "N", "N", "N", "V", "V", "V", "V", "V", "N", "N", "N", "N", "N", "V", "V", "V", "V", "V", "N", "N", "N", "N", "N", "V", "V", "V", "V", "V", "N", "N", "N", "N", "N", "V", "V", "V", "V", "V", "N", "N", "N", "N", "N", "V", "V", "V", "V", "V", "N", "N", "N", "N", "N", "Cu", "Cu", "Cu", "Cu", "Cu", "Cu", "Cu", "Cu", "Cu", "Cu", "Cu", "Cu", "Cu", "Cu", "Cu", "Cu", "Cu", "Cu", "Cu", "Cu", "Cu", "Cu", "Cu", "Cu", "Cu", "Cu", "Cu", "Cu", "Cu", "Cu", "Cu", "Cu", "Cu", "Cu", "Cu", "Cu", "Cu", "Cu", "Cu", "Cu", "Cu", "Cu", "Cu", "Cu", "Cu", "Cu", "Cu", "Cu"], "positions_angstrom": [[-4.337, -2.046, 5.753], [-4.337, 2.047, 5.753], [-1.443, -2.046, 5.753], [-4.337, -6.138, 5.753], [-7.231, -2.046, 5.753], [-4.336, -4.092, 5.5], [-4.336, 0.001, 5.5], [-7.23, 0.001, 5.5], [-1.442, 0.001, 5.5], [-7.23, -4.092, 5.5], [-5.78, -4.096, 6.801], [-5.78, -0.004, 6.801], [-2.886, -4.096, 6.801], [-2.886, -0.004, 6.801], [-8.674, -4.096, 6.801], [-5.785, -2.05, 6.971], [-5.785, 2.043, 6.971], [-2.891, -2.05, 6.971], [-2.891, 2.043, 6.971], [-2.891, -6.142, 6.971], [-4.341, -2.046, 8.432], [-4.341, 2.046, 8.432], [-1.447, -2.046, 8.432], [-4.341, -6.139, 8.432], [-7.235, -2.046, 8.432], [-4.341, -4.093, 8.432], [-4.341, 0.0, 8.432], [-1.447, -4.093, 8.432], [-1.447, 0.0, 8.432], [-7.235, -4.093, 8.432], [-5.794, -4.226, 9.813], [-5.776, 0.044, 9.848], [-2.884, -3.968, 9.829], [-2.898, 0.139, 9.798], [-0.006, 0.006, 9.867], [-5.784, -2.064, 9.862], [-5.774, 2.066, 9.886], [-2.899, -1.964, 9.878], [-2.893, 2.05, 9.903], [-2.9, -6.101, 9.861], [-4.339, -1.992, 11.416], [-4.378, 2.1, 11.557], [-1.482, -2.07, 11.407], [-4.238, -6.164, 11.41], [-7.255, -2.059, 11.389], [-4.342, -4.074, 11.293], [-4.346, 0.052, 11.323], [-1.441, -4.1, 11.316], [-1.461, -0.007, 11.318], [-7.233, -4.09, 11.328], [-5.767, -3.929, 12.589], [-5.794, -0.141, 12.614], [-2.909, -4.05, 12.588], [-2.897, -0.112, 12.596], [-0.017, 0.146, 12.604], [-5.802, -2.034, 12.808], [-5.814, 2.095, 12.732], [-2.887, -2.065, 12.819], [-2.888, 2.051, 12.685], [-2.872, -6.081, 12.833], [-8.321, -3.154, 15.028], [-10.256, -1.797, 14.213], [-10.454, -4.146, 14.972], [-10.808, -6.577, 14.692], [-8.07, -0.775, 14.994], [-12.203, -0.447, 15.013], [-12.393, -2.829, 14.887], [-12.666, -5.158, 14.944], [-10.041, 0.495, 14.974], [-8.577, -5.571, 14.682], [-14.625, -3.813, 15.079], [-11.901, 1.954, 14.786], [-7.479, -2.053, 17.057], [-9.431, -0.713, 17.061], [-9.664, -3.076, 17.084], [-9.901, -5.493, 16.949], [-10.164, -7.844, 17.099], [-11.355, 0.681, 17.073], [-11.576, -1.724, 17.014], [-11.827, -4.107, 17.08], [-12.076, -6.493, 17.003], [-13.535, -0.367, 17.068], [-13.746, -2.72, 17.054], [-14.005, -5.135, 17.071], [-6.708, -0.941, 19.181], [-8.637, 0.424, 19.181], [-8.878, -1.964, 19.181], [-9.119, -4.351, 19.181], [-9.36, -6.739, 19.181], [-10.566, 1.788, 19.181], [-10.807, -0.6, 19.181], [-11.048, -2.987, 19.181], [-11.29, -5.374, 19.181], [-12.737, 0.765, 19.181], [-12.978, -1.623, 19.181], [-13.219, -4.01, 19.181], [-8.315, -3.214, 21.237], [-10.245, -1.85, 21.237], [-10.486, -4.238, 21.237], [-10.727, -6.625, 21.237], [-8.074, -0.827, 21.237], [-12.174, -0.486, 21.237], [-12.415, -2.873, 21.237], [-12.656, -5.261, 21.237], [-10.004, 0.537, 21.237], [-8.556, -5.602, 21.237], [-14.586, -3.896, 21.237], [-11.933, 1.902, 21.237]]}, "notes_on_the_results": {"known_limit": "The work to part is the strained film's, while the metal's surface energy is the unstrained one. The contact angle, the cap on the work of adhesion and any interface energy therefore mix the two, and may be biased where the strain changes the film's area by over 5%, as it does in this cell. The size of that bias wasn't calculated. "}, "run_times": ["search of a film's placings with PET-MAD (108 atoms): 112 s on 16 vCPUs (AMD EPYC).", "r²SCAN+rVV10 relaxation of a slab, 5 runs (48 to 108 atoms): 30 to 817 s each on 16 vCPUs (AMD EPYC, Intel Xeon)."]}